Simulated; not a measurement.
{"subject": "Diffusion of one Ni adatom at a B step (with a triangular microfacet) of Al(111)", "series": ["Adatoms at a B step (with a triangular microfacet) of Al(111), in which the adatom changes", "Ni adatoms at a B step (with a triangular microfacet) of metals' close-packed faces, in which the substrate's metal changes"], "substrate": "The cell has Al₉₆ and one adatom, in 11.28 × 13.23 Å at 90°, and is 25.3 Å high. It was cut from the fcc crystal (a = 3.990 Å in r²SCAN+rVV10), with close-packed rows along x, and its lowest 48 atoms are held. The slab is the vicinal (3 3 2) face, whose straight steps have no kinks and lie only five or six rows apart. The clean slab was relaxed in each semilocal method, also from one random shake, which found nothing lower by over 0.02 eV. No other reconstruction was tried, whatever the real face does.", "method": {"r²SCAN+rVV10": "Plane-wave PAW in the DFT code, with a cutoff of 510 eV (the middle of a smooth one), 3 × 3 k-points centred on Γ, Gaussian smearing of 0.15 eV extrapolated to zero, and a dipole correction. Sites and saddles were run without spin, unless a test of each found a lower magnetic state. Each site and saddle is converged to 0.03 eV/Å on DFT's own forces, and each saddle's DFT curvature along its path is negative or nearly zero, unless a doubt says otherwise. Forces had an SCF tolerance of 1e-6 eV an atom, which is looser than the default. Each energy had the default, and the program's search for lower electronic states.", "PBEsol": "Converged in the same way at its own lattice constant (+0.6%), with a cutoff of 420 eV. Its points began at r²SCAN+rVV10's, and it had no search of its own for other sites or paths.", "RPBE": "Converged in the same way at its own lattice constant (+1.9%), with a cutoff of 420 eV. Its points began at r²SCAN+rVV10's, and it had no search of its own for other sites or paths.", "search": "The learned potential PET-OMat-S v1.0.0 and then PET-OMAD-S v1.0.0, corrected to this case's 35 r²SCAN+rVV10 points, proposed the structures. From 19 unlike places it found 8 sites and traced 6 paths between sites, and 4 exchanges with one surface atom, of which DFT followed the lowest if it came within about 0.6 eV of the hops. Every energy here is DFT's, but which sites a saddle joins, and the stability of each point in other directions, rest on that corrected potential.", "left_out": "The energies have no zero-point or thermal part, and no spin–orbit coupling. The cell is neutral, and the surface has no defects but those named."}, "known_errors": ["Against 5 measured barriers along steps, r²SCAN+rVV10's median error is 35% (0.27 eV), and against 10 measured Ehrlich–Schwoebel barriers it is 0.15 eV (120% of their mean size), with 0.68 eV the worst. PBEsol's are 39% and 136%, and RPBE's 30% and 98%. Always guessing the median measured value would err by 18% and 0.05 eV (44%), so both miss our marks. It was noticed afterwards that one measured descent probably counts from a trap at the step's brink. Counted so, r²SCAN+rVV10's median error falls to 0.10 eV (85%), which still misses. Real steps have kinks, at which descent can be easier. On flat faces, mostly of metals, r²SCAN+rVV10's barriers have a median error of 26% against 87 measurements, which misses our mark of 20%.", "Against 26 measured adsorption energies of metal atoms, nearly all on metals, r²SCAN+rVV10's median error is 26% (0.53 eV; always guessing the measured median gives 15%), and it binds too strongly in 21. That misses our mark of 10%.", "A harder search from other starts, begun on another potential, was made for 7 random cases of this sort (1 slower one had not ended, and may do worse). It changed none of 27 barriers by over 0.03 eV, and 1 more had a value in only one of the searches. Rearranged structures are only met by chance, and it met one over 0.1 eV below the usual search's lowest in none of those cases.", "In 4 random cases at steps, one more layer with a finer k-mesh and more vacuum changed barriers by a mean of 0.02 eV (4% of their mean size) and at most 0.05 eV, and adsorption energies by a mean of 0.01 eV (1% or less of their mean size) and at most 0.01 eV. It changed one case's Ehrlich–Schwoebel barriers by more, from +0.09 to -0.06 eV by a hop, and from -0.07 to -0.16 by exchange. Wider terraces weren't tried. "], "meanings": "An adsorption energy is from the clean slab and the free atom, and is negative where the atom binds. The terrace's hop runs along the step, between the first and second rows behind the edge's own. A barrier for descending counts from the lowest site at the brink, or from the terrace's if the brink has none. An Ehrlich–Schwoebel barrier is the descent's saddle less that of the terrace's hop. In an exchange the adatom takes the place of an atom of the edge, and pushes it out to the step's foot. Exchange on the terrace and along the foot isn't covered, though on some (100) faces it is the terrace's easier move.", "doubts": ["Some of these results are doubtful; see the notes after them."], "energies_eV": {"barrier for hopping on the terrace": {"PBEsol": 0.163, "RPBE": 0.132}, "barrier for hopping along the step's foot": {"r²SCAN+rVV10": 0.559, "PBEsol": 0.552, "RPBE": 0.477}, "barrier for descending by a hop": {"r²SCAN+rVV10": 0.54, "PBEsol": 0.433, "RPBE": 0.404}, "Ehrlich–Schwoebel barrier, by a hop": {"r²SCAN+rVV10": 0.461, "PBEsol": 0.371, "RPBE": 0.307}, "barrier for descending by exchange": {"r²SCAN+rVV10": 0.018, "PBEsol": 0.007, "RPBE": 0.025}, "Ehrlich–Schwoebel barrier, by exchange": {"r²SCAN+rVV10": -0.061, "PBEsol": -0.055, "RPBE": -0.071}, "energy at the step's foot, from the terrace": {"r²SCAN+rVV10": -1.11, "PBEsol": -1.092, "RPBE": -0.888}, "adsorption energy at the step's foot": {"r²SCAN+rVV10": -5.002, "PBEsol": -5.788, "RPBE": -4.56}, "adsorption energy in the rearranged structure": {"r²SCAN+rVV10": -5.279}}, "agreement_between_methods": ["The barrier for hopping along the step's foot spans 0.082 eV among these 3 methods, or 15% of their mean size.", "The adsorption energy at the step's foot spans 1.228 eV among these 3 methods, or 24% of their mean size.", "Of descent by a hop and descent by exchange, descent by exchange is lower in r²SCAN+rVV10, PBEsol and RPBE.", "They agree on the sign of each energy that more than one of them gives."], "rates_per_second": {"about": "At 25, 100, 250 and 400 °C, for crossing one copy of that saddle from the site that its barrier counts from, by transition-state theory with no tunnelling or recrossing. Every method takes r²SCAN+rVV10's prefactors, which treat the adatom alone, on a held slab, as a quantum harmonic oscillator. The prefactors haven't been checked against measurements, and an error of 0.1 eV in a barrier changes a rate 49-fold at 25 °C and 5.6-fold at 400 °C.", "hopping on the terrace": {"prefactor": "3.5e12, 3.5e12, 3.4e12, 3.4e12 (from vibrations of 3.0, 5.9 and 6.2 THz at the site, and 5.1 and 6.3 THz across the saddle)", "note": "The barrier is under 3 kT from 250 °C in RPBE, and from 400 °C in r²SCAN+rVV10 and PBEsol. The motion is then no longer by separate hops, and the rate is only a scale.", "r²SCAN+rVV10": "1.8e10, 5.0e10, 1.7e11, 3.3e11", "PBEsol": "6.1e9, 2.2e10, 9.3e10, 2.1e11", "RPBE": "2.0e10, 5.7e10, 1.8e11, 3.5e11", "fastest_over_slowest": "3.3, 2.6, 2, 1.7"}, "hopping along the step's foot": {"prefactor": "4.0e12, 4.0e12, 4.0e12, 3.9e12 (from vibrations of 3.8, 5.8 and 6.4 THz at the site, and 5.5 and 6.4 THz across the saddle)", "r²SCAN+rVV10": "1.4e3, 1.1e5, 1.6e7, 2.6e8", "PBEsol": "1.9e3, 1.4e5, 1.9e7, 2.9e8", "RPBE": "3.5e4, 1.4e6, 1.0e8, 1.1e9", "fastest_over_slowest": "24, 13, 6.2, 4.1"}, "descending by a hop": {"prefactor": "3.4e12, 3.4e12, 3.4e12, 3.4e12 (from vibrations of 4.4, 4.6 and 6.4 THz at the site, and 5.1 and 7.6 THz across the saddle)", "r²SCAN+rVV10": "2.5e3, 1.7e5, 2.1e7, 3.0e8", "PBEsol": "1.6e5, 4.8e6, 2.3e8, 1.9e9", "RPBE": "5.0e5, 1.2e7, 4.3e8, 3.2e9", "fastest_over_slowest": "2.0e2, 69, 20, 10"}, "descending by exchange": {"prefactor": "3.5e12, 3.5e12, 3.4e12, 3.4e12 (assumed to be that for hopping on the terrace, so these rates may be tenfold off or more)", "note": "The barrier is under 3 kT from 25 °C in r²SCAN+rVV10, PBEsol and RPBE. The motion is then no longer by separate hops, and the rate is only a scale.", "r²SCAN+rVV10": "1.7e12, 2.0e12, 2.3e12, 2.5e12", "PBEsol": "2.7e12, 2.8e12, 3.0e12, 3.1e12", "RPBE": "1.3e12, 1.6e12, 2.0e12, 2.2e12", "fastest_over_slowest": "2, 1.8, 1.5, 1.4"}}, "sites_and_saddles_in_r²SCAN+rVV10": {"terrace site": {"nearest_neighbours_A": "2 Al at 2.23, 1 Al at 2.47, 1 Al at 2.49", "distance_beyond_the_edge's_row_A": -2.42, "height_over_the_edge's_row_A": 1.4, "most_displaced_atom_of_the_slab": "Al, by 0.33 Å", "adatom's_Hirshfeld_moment_muB": 0.0, "change_in_the_work_function_eV": -0.02, "atoms_around_the_adatom_A": "Ni 0.00 0.00 0.00; Al -1.67 0.27 -1.45; Al 1.67 0.27 -1.45; Al 0.00 2.34 -0.79; Al 0.00 -1.98 -1.52; Al 0.00 1.56 -3.46; Al 2.87 -2.13 -1.78; Al -2.87 -2.13 -1.78; Al 2.89 2.67 -0.95; Al -2.89 2.67 -0.95"}, "saddle on the terrace": {"nearest_neighbours_A": "1 Al at 2.24, 1 Al at 2.25, 1 Al at 2.33", "distance_beyond_the_edge's_row_A": -3.27, "height_over_the_edge's_row_A": 1.52, "most_displaced_atom_of_the_slab": "Al, by 0.18 Å", "adatom's_Hirshfeld_moment_muB": 0.0, "change_in_the_work_function_eV": -0.06, "adatom's_rough_share_of_the_motion_along_the_path": 0.54, "atoms_around_the_adatom_A": "Ni 0.00 0.00 0.00; Al -1.25 1.27 -1.36; Al 0.34 -1.35 -1.77; Al 1.67 1.10 -1.19; Al -2.47 -1.20 -1.62; Al 0.26 3.53 -0.92; Al 3.15 -1.25 -1.74; Al -1.13 0.03 -3.86"}, "site at the brink": {"energy_over_the_terrace_site_eV": 0.057, "nearest_neighbours_A": "1 Al at 2.26, 1 Al at 2.27, 1 Al at 2.28", "distance_beyond_the_edge's_row_A": -0.67, "height_over_the_edge's_row_A": 1.53, "most_displaced_atom_of_the_slab": "Al, by 0.12 Å", "adatom's_Hirshfeld_moment_muB": 0.0, "change_in_the_work_function_eV": -0.09, "atoms_around_the_adatom_A": "Ni 0.00 0.00 0.00; Al 1.52 0.98 -1.36; Al -1.52 0.98 -1.36; Al 0.00 -1.46 -1.76; Al 2.84 -1.44 -1.78; Al -2.84 -1.44 -1.78; Al 0.00 2.30 -3.39; Al 1.41 -0.13 -3.90; Al -1.42 -0.14 -3.90"}, "saddle of the descent by a hop": {"energy_over_the_terrace_site_eV": 0.597, "nearest_neighbours_A": "2 Al at 2.18, 1 Al at 2.41", "distance_beyond_the_edge's_row_A": 0.78, "height_over_the_edge's_row_A": 0.77, "most_displaced_atom_of_the_slab": "Al, by 0.61 Å", "adatom's_Hirshfeld_moment_muB": 0.0, "change_in_the_work_function_eV": -0.01, "adatom's_rough_share_of_the_motion_along_the_path": 0.6, "atoms_around_the_adatom_A": "Ni 0.00 0.00 0.00; Al -1.92 -0.66 -0.81; Al 1.92 -0.66 -0.81; Al 0.00 0.71 -2.30; Al 0.00 -2.60 -1.10; Al 1.41 -1.64 -3.38; Al -1.41 -1.64 -3.38; Al -2.84 0.75 -2.96; Al 2.84 0.75 -2.96"}, "saddle of the descent by exchange": {"energy_over_the_terrace_site_eV": 0.075, "nearest_neighbours_A": "1 Al at 2.23, 1 Al at 2.26, 1 Al at 2.32", "distance_beyond_the_edge's_row_A": -0.79, "height_over_the_edge's_row_A": 1.47, "most_displaced_atom_of_the_slab": "Al, by 0.27 Å", "adatom's_Hirshfeld_moment_muB": 0.0, "change_in_the_work_function_eV": -0.06, "adatom's_rough_share_of_the_motion_along_the_path": 0.49, "atoms_around_the_adatom_A": "Ni 0.00 0.00 0.00; Al -1.28 1.23 -1.36; Al 0.36 -1.41 -1.74; Al 1.72 0.98 -1.21; Al -2.45 -1.28 -1.61; Al 3.17 -1.36 -1.72; Al -1.11 -0.03 -3.83; Al 0.30 2.40 -3.33; Al 1.72 -0.03 -3.81"}, "site at the step's foot": {"energy_over_the_terrace_site_eV": -1.11, "nearest_neighbours_A": "1 Al at 2.22, 2 Al at 2.38, 1 Al at 2.49, 1 Al at 2.53", "distance_beyond_the_edge's_row_A": 1.95, "height_over_the_edge's_row_A": -0.73, "most_displaced_atom_of_the_slab": "Al, by 0.40 Å", "adatom's_Hirshfeld_moment_muB": 0.0, "change_in_the_work_function_eV": 0.05, "atoms_around_the_adatom_A": "Ni 0.00 0.00 0.00; Al -0.53 -0.80 -2.00; Al 0.99 1.83 -1.16; Al 1.03 -2.09 0.50; Al -1.78 -1.72 0.29; Al -1.78 1.52 -0.97; Al 2.23 -0.58 -1.44; Al -3.36 -0.68 -1.76; Al 0.97 -3.13 -2.14; Al 0.97 0.51 -3.87"}, "saddle along the step's foot": {"energy_over_the_terrace_site_eV": -0.55, "nearest_neighbours_A": "1 Al at 2.29, 3 Al at 2.30", "distance_beyond_the_edge's_row_A": 1.9, "height_over_the_edge's_row_A": -0.73, "most_displaced_atom_of_the_slab": "Al, by 0.28 Å", "adatom's_Hirshfeld_moment_muB": 0.0, "change_in_the_work_function_eV": 0.02, "adatom's_rough_share_of_the_motion_along_the_path": 0.57, "atoms_around_the_adatom_A": "Ni 0.00 0.00 0.00; Al 0.00 -2.23 0.54; Al -1.44 -0.66 -1.66; Al 1.44 -0.66 -1.66; Al 0.00 1.90 -1.31; Al 2.82 -2.00 0.42; Al -2.82 -2.00 0.42; Al -2.82 1.76 -1.24; Al 2.82 1.76 -1.24; Al 0.00 -3.10 -2.12; Al 0.00 0.55 -3.87"}, "rearranged structure": {"energy_over_the_terrace_site_eV": -1.386, "nearest_neighbours_A": "1 Al at 2.38, 1 Al at 2.42, 2 Al at 2.52, 1 Al at 2.54, 1 Al at 2.67, 1 Al at 2.70, 1 Al at 2.73", "distance_beyond_the_edge's_row_A": -0.2, "height_over_the_edge's_row_A": -0.4, "most_displaced_atom_of_the_slab": "Al, by 2.23 Å, with its neighbours 1 Ni at 2.42, 2 Al at 2.64, 1 Al at 2.79 Å", "adatom's_Hirshfeld_moment_muB": 0.0, "change_in_the_work_function_eV": 0.03, "atoms_around_the_adatom_A": "Ni 0.00 0.00 0.00; Al 0.03 -0.96 -2.17; Al -0.73 2.23 0.59; Al 1.35 1.52 -1.49; Al -1.37 -2.12 0.00; Al 1.37 -2.14 0.02; Al -1.41 1.37 -1.81; Al -2.67 0.23 0.37; Al 2.69 0.15 0.42; Al 2.85 -0.92 -2.12; Al -2.85 -0.95 -2.14; Al 0.07 4.00 -1.19"}}, "clean_surface": {"work_function_eV": {"r²SCAN+rVV10": 4.13, "PBEsol": 4.11, "RPBE": 3.99}}, "free_atom": {"moment_muB": {"r²SCAN+rVV10": 2.0, "PBEsol": 2.0, "RPBE": 2.0}}, "notes_on_the_results": {"doubts": ["The search met a structure in which the atom has gone beneath the surface, or displaced or reacted with its atoms, and which is 0.28 eV lower in r²SCAN+rVV10. So any barriers are those of a metastable adatom. In r²SCAN+rVV10 that structure is the exchange's end."]}, "run_times": ["r²SCAN+rVV10 relaxation of a bulk metal in the DFT code (1 atoms): 7 s on 8 vCPUs (AMD EPYC).", "r²SCAN+rVV10 relaxation of a clean slab (96 atoms): 130 s on 16 vCPUs (AMD EPYC).", "search for sites and paths on the learned potential PET-OMat-S v1.0.0 (97 atoms): 254 s on 8 vCPUs (Intel Xeon).", "r²SCAN+rVV10 single points that steer the search in the DFT code, 8 runs (97 atoms): 110 to 527 s each on 16 vCPUs (AMD EPYC, AMD EPYC 9755, Intel Xeon, Intel Xeon 6975P-C).", "search for sites and paths on the learned potential PET-OMAD-S v1.0.0, corrected to the DFT points so far, 5 runs (97 atoms): 222 to 334 s each on 8 vCPUs (AMD EPYC).", "r²SCAN+rVV10 points that settle a minimum, and its search for lower states, in the DFT code, 6 runs (97 atoms): 169 to 496 s each on 16 vCPUs (AMD EPYC, Intel Xeon).", "r²SCAN+rVV10 points that settle a saddle, and its search for lower states, in the DFT code, 5 runs (97 atoms): 270 to 643 s each on 16 vCPUs (AMD EPYC, Intel Xeon).", "r²SCAN+rVV10 single point of a clean slab, with the search for lower states, in the DFT code (96 atoms): 209 s on 16 vCPUs (AMD EPYC).", "r²SCAN+rVV10 states of a free atom in the DFT code (1 atoms): 150 s on 8 vCPUs (AMD EPYC).", "r²SCAN+rVV10 single points for the adatom's vibrations in the DFT code, 6 runs (97 atoms): 146 to 582 s each on 16 vCPUs (AMD EPYC, AMD EPYC 9755, Intel Xeon, Intel Xeon Platinum 8488C).", "PBEsol relaxation of a bulk metal in the DFT code (1 atoms): 5 s on 8 vCPUs (AMD EPYC).", "PBEsol relaxation of a clean slab, 2 runs (96 atoms): 25 to 84 s each on 16 vCPUs (AMD EPYC).", "PBEsol single point of a clean slab, with the search for lower states, in the DFT code (96 atoms): 185 s on 16 vCPUs (Intel Xeon 6975P-C).", "PBEsol states of a free atom in the DFT code (1 atoms): 58 s on 8 vCPUs (AMD EPYC).", "PBEsol points that settle a minimum, and its search for lower states, in the DFT code, 3 runs (97 atoms): 87 to 223 s each on 16 vCPUs (AMD EPYC, Intel Xeon).", "PBEsol points that settle a saddle, and its search for lower states, in the DFT code, 5 runs (97 atoms): 105 to 144 s each on 16 vCPUs (AMD EPYC).", "RPBE relaxation of a bulk metal in the DFT code (1 atoms): 6 s on 8 vCPUs (AMD EPYC).", "RPBE relaxation of a clean slab, 2 runs (96 atoms): 47 to 169 s each on 16 vCPUs (Intel Xeon, Intel Xeon 6975P-C).", "RPBE single point of a clean slab, with the search for lower states, in the DFT code (96 atoms): 133 s on 16 vCPUs (AMD EPYC).", "RPBE states of a free atom in the DFT code (1 atoms): 18 s on 8 vCPUs (AMD EPYC).", "RPBE points that settle a minimum, and its search for lower states, in the DFT code, 3 runs (97 atoms): 143 to 287 s each on 16 vCPUs (Intel Xeon).", "RPBE points that settle a saddle, and its search for lower states, in the DFT code, 5 runs (97 atoms): 108 to 413 s each on 16 vCPUs (AMD EPYC, Intel Xeon)."]}